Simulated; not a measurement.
{"formula": "LuBiO2", "space_group": "R-3m", "property": "Raman spectrum", "method": {"name": "harmonic modes at Γ, from force constants by perturbation theory in r²SCAN", "program": "The DFT code, with our own scripts for the modes and their symmetries", "known_error": "In our tests on 8 metals, half of 23 measured Raman lines were met within 2.1%, but three were 13 to 15% off."}, "notes": ["Only a few kinds of bond are examined in naming a mode's motion, so it may also stretch others.", "The lines' areas aren't calculated.", "The k-points can move a metal's low modes far: in our tests a denser mesh raised one by half in one metal, and made a large imaginary one real in another.", "The vibrations are calculated without spin–orbit coupling, which can shift them with such heavy atoms."], "caution": "Some of these results are doubtful; see the notes after them.", "structure": {"cell": {"a": 3.426, "c": 20.675}, "sites": [["Lu", "3a", 0, 0, 0], ["Bi", "3b", 0, 0, 0.5], ["O", "6c", 0, 0, 0.3846]], "relaxed_in": "r²SCAN", "starting_structure": "a calculated one from the Alexandria database"}, "values": {"lines_allowed_by_symmetry": 2, "strongest_line_cm-1": null, "strongest_line_percent_of_area": null, "strongest_line_efficiency_1e-9_per_cm_per_sr": null, "total_efficiency_1e-9_per_cm_per_sr": null, "lines": [{"frequency_cm-1": 387, "symmetry": "Eg", "kinetic_energy_and_motion": "O 100%; stretches Lu–O"}, {"frequency_cm-1": 566, "symmetry": "A1g", "kinetic_energy_and_motion": "O 100%; stretches Bi–O and Lu–O"}], "optical_modes_by_where_symmetry_allows_them": {"Raman": "A1g + Eg", "infrared": "2A2u + 2Eu"}}, "ground_state": {"method": "r²SCAN", "program": "dft", "energy_above_hull_meV_per_atom": 114, "magnetic_order": "none"}, "notes_on_the_results": {"notes": ["In r²SCAN the crystal has no gap, so any laser would be in resonance.", "A separate calculation of its harmonic spectrum, by frozen waves, found no imaginary mode at its own wavevectors."]}, "run_times": {"this_property": ["r²SCAN DFPT Γ-point phonons with their ground state (4 atoms, 3,200 k-points): 10 min on 16 vCPUs (AMD EPYC)."]}}